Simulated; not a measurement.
{"formula": "PdPtSe4", "space_group": "P2/m", "property": "one free layer's structure and bands, and the energy to peel it off the crystal", "method": {"name": "r²SCAN+rVV10, with HSE06 for the gap that is marked so", "program": "dft", "known_error": "In our tests its exfoliation energies lay within the wide scatter of measurements for three crystals and 35% under the one measurement for a fourth, the gaps of 11 monolayers were on average a fifth narrower than tunnelling spectra give on a substrate (which itself narrows them), and the ionisation energies of three dichalcogenides were within 0.15 eV of the usual values on a substrate, so that with the narrow gaps their affinities came out 0.4 to 0.6 eV too large, while wide-gap BN's ionisation energy was 1.5 eV too small. Those tests were all without HSE06."}, "notes": ["Energies are for each Å² that the layer has in the crystal.", "X lies along the layer's a, and Y along its b.", "The layer's other figures leave out spin–orbit coupling.", "The shortest contact between the crystal's layers is Se–Se.", "The layer was relaxed with about 14 Å of vacuum between its images, keeping its symmetry, and wasn't tested for distortions or unstable vibrations. Its cell is converged to about 0.3% by its stress, with any steps made between relaxations in fixed cells.", "The space group and the ground state are the bulk crystal's, as are the sizes of the errors in the later notes, though their warnings about the method hold for the layer too."], "caution": "Some of these results are doubtful; see the notes after them.", "values": {"exfoliation_energy_meV_per_Å2": 25.2, "exfoliation_energy_meV_per_atom": 102, "layer_band_gap_eV": 0.88, "layer_gap_is_direct": false, "layer_least_direct_gap_eV": 1.18, "layer_valence_top_at": "Γ", "layer_conduction_bottom_at": "Y", "layer_band_gap_hse06_eV": 1.17, "layer_band_gap_with_spin_orbit_eV": 0.69, "layer_ionisation_energy_eV": 5.84, "layer_electron_affinity_eV": 4.96, "layer_magnetic_order": "none", "layer_thickness_between_outermost_nuclei_Å": 2.66, "layer_strain_when_freed_percent": {"least": -2.0, "greatest": -1.7}, "layer_spacing_in_the_crystal_Å": 5.01, "shortest_contact_between_layers_Å": 3.19}, "structure": {"free_layer": {"layer_group_in_its_standard_setting": "p2/m11", "cell": {"a": 3.679, "b": 6.37, "gamma": 90.0}, "columns": ["element", "x", "y", "height_Å"], "atoms": [["Pd", 0.0, 0.0, 0.0], ["Pt", 0.5, 0.5, 0.0], ["Se", 0.0, 0.3341, -1.329], ["Se", 0.5, 0.8328, -1.327], ["Se", 0.5, 0.1672, 1.327], ["Se", 0.0, 0.6659, 1.329]], "relaxed_in": "r²SCAN+rVV10"}, "bulk_crystal": {"cell": {"a": 5.013, "b": 3.742, "c": 6.5, "beta": 90.19}, "sites": [["Pd", "1a", 0, 0, 0], ["Pt", "1f", 0, 0.5, 0.5], ["Se", "2m", 0.2608, 0, 0.3375], ["Se", "2n", 0.2549, 0.5, 0.8318]], "relaxed_in": "r²SCAN+rVV10", "starting_structure": "a calculated one from the Alexandria database"}}, "ground_state": {"method": "r²SCAN+rVV10", "program": "dft", "energy_above_hull_meV_per_atom": 4, "magnetic_order": "none"}, "notes_on_the_results": {"notes": ["Where the edges lie is less sure than the gap, since other valleys may come close.", "In HSE06, by the DFT code, at the same positions and without spin–orbit coupling, the layer's gap is 1.17 eV, indirect by 0.43 eV. The crystal's gap in HSE06 is zero.", "In the DFT code's r²SCAN+rVV10, the layer's gap is 0.69 eV with spin–orbit coupling and 0.88 eV without."]}, "run_times": {"this_property": ["r²SCAN+rVV10 single point, 11 runs (6 atoms, 1,755 k-points): 13 to 35 s each on 16 vCPUs (AMD EPYC), summing to 4.1 min.", "r²SCAN+rVV10 single point, 3 runs (6 atoms): from 9 s (45 k-points, cell with vacuum) to 20 s (135 k-points, cell with vacuum) on 4 vCPUs (AMD EPYC), summing to 38 s.", "r²SCAN+rVV10 relaxation in a fixed cell, 4 runs (6 atoms, 135 k-points, cell with vacuum): from 12 s (4 steps) to 14 s (5 steps) on 16 vCPUs (AMD EPYC), summing to 51 s.", "r²SCAN+rVV10 single point with band energies, 2 runs (6 atoms, 45 k-points, bands at 115 k-points, cell with vacuum): 9 s each on 16 vCPUs (AMD EPYC).", "r²SCAN+rVV10 single point with band energies, 4 runs (6 atoms, 45 k-points, cell with vacuum): from 15 s (bands at 25 k-points) to 19 s (bands at 40 k-points) on 4 vCPUs (AMD EPYC), summing to 69 s.", "HSE06 single point with band energies (6 atoms, 70 k-points, bands at 8 k-points): 33 s on 32 vCPUs (AMD EPYC).", "HSE06 single point with band energies (6 atoms, 140 k-points, bands at 10 k-points): 21 s on 16 vCPUs (AMD EPYC).", "HSE06 single point (6 atoms, 70 k-points): 25 s on 32 vCPUs (AMD EPYC).", "HSE06 single point (6 atoms, 140 k-points): 16 s on 16 vCPUs (AMD EPYC).", "r²SCAN+rVV10+SOC single point with band energies, 2 runs (6 atoms, 30 k-points): 12 s (bands at 14 k-points) and 24 s (with a search for the band edges over many further k-points) on 16 vCPUs (AMD EPYC).", "Together these used 2.4 vCPU-hours."]}}